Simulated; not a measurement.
{"material": "amorphous Ca₀.₆La₀.₄O₁.₂ on Si", "family": "amorphous insulators on silicon, germanium and other cubic channels", "design": {"channel": "Si", "host": "Ca", "guest": "La", "share": 0.4, "nitrogen": 0}, "what": "band alignment of amorphous Ca₀.₆La₀.₄O₁.₂ and Si(001), as the mean of 10 stacks", "method": "A stack is periodic, with two abrupt interfaces on Si(001), and has no native oxide, interlayer, hydrogen or fixed charge. The insulator has just enough extra anions to take the electrons of the faces' cut bonds. The insulator was melted and quenched between the faces by the learned potential PET-MAD, with every mass set to 25 u, under restraints that keep the channel whole, its back bonds free of anions, the anions apart and the film unpolarised. Then r²SCAN relaxed it for up to about eight steps at one k-point, with the channel's inner planes held, and lined up the two sides by the potentials at their atoms. The insulator's edges are medians over 6 cells of the glass alone, which PET-MAD quenched and r²SCAN relaxed. They are from PBE0 with 1/ε∞ of exact exchange, in one snapshot of PET-MAD's zero-point and 300 K vibrations. The channel's edges are HSE06's at r²SCAN's lattice, with the valence edge raised as spin–orbit coupling raises r²SCAN's. The code is our DFT code, but for the channel's lattice and spin–orbit shift and the glass's ε∞, which are VASP's. The optical permittivity is from r²SCAN in VASP.", "check_against_measurements": {"summary": "This method failed its check, against internal photoemission from one group on 12 channels and photoemission from seven groups on silicon. Between channels, a change in the insulator's conduction edge over the channel's valence edge was 0.68 eV off (root mean square), where 0.5 was allowed and predicting no change gives 0.70. A change of insulator was 0.69 eV off for electrons, against 0.64, and 0.87 for holes, against 0.92. Without silica, both were about twice as far off as predicting no change. Against internal photoemission, the conduction edges of insulators other than silica lay 0.5 eV too low on silicon, on average, and 0.5 eV too high on germanium. Barriers for holes were 0.7 eV too high on average, and Al₂O₃'s and HfO₂'s on silicon 0.9 to 2.3 eV too high. Nine of the alloy channels weren't compared, SiGe among them. The channel's gap, which the barrier for electrons subtracts, is unchecked, as are the density, the permittivity and the bonds.", "properties": {}}, "caveats": ["The potential feels no long-range field, and it sets where the ions near the interface end up, and so the interface's dipole. Melting eight pairs again in r²SCAN moved their mean barriers by up to 0.7 eV, and the standard errors leave that out.", "A stack has a gap if r²SCAN gives it over 0.3 eV at its one k-point. The others are averaged in, and the mean is unsound if they are the majority.", "By our own rule, a cell is partly crystallised if its cations' strongest Bragg peak is over half a perfect crystal's. Glassy ones have 0.15 to 0.4 of it, and some lie between.", "The hybrid's gaps of these glasses can miss those of real films by about 2 eV either way. Silica's is 9.9 eV against a measured 8.9 (Afanas'ev and Stesmans, 2000)."], "percent_of_stacks_with_a_gap": 100.0, "channel_gap_ev": 1.117, "values": {"electron_barrier_ev": 1.303, "hole_barrier_ev": 2.262, "insulator_gap_ev": 4.683, "density_g_cm3": 4.189, "optical_permittivity": 3.529}, "standard_errors_of_sampling": {"electron_barrier_ev": 0.16, "hole_barrier_ev": 0.077, "insulator_gap_ev": 0.147, "density_g_cm3": 0.066, "optical_permittivity": 0.051}, "standard_deviation_between_stacks_ev": 0.225, "with_the_glass_edges_from": {"r2scan": {"electron_barrier_ev": 0.753, "hole_barrier_ev": 1.172}, "hse06": {"electron_barrier_ev": 1.022, "hole_barrier_ev": 1.853}, "dielectric_dependent_pbe0_at_rest": {"electron_barrier_ev": 1.452, "hole_barrier_ev": 2.425}}, "partly_crystallised_but_counted_with_the_rest": {"stacks": "0 of 10", "cells_of_the_glass": "0 of 6"}, "definitions": "The barrier for holes is the channel's valence edge less the insulator's, and that for electrons is the insulator's conduction edge less the channel's. By our own rule, the glass's valence edge passes over one filled level for every 20 anions, which in oxides usually puts it 0.2 to 0.7 eV under the highest, and with nitrogen can put it further. Its conduction edge passes over up to as many empty levels that are spread over fewer than ten atoms.", "run_times": ["r²SCAN and HSE06 on the channel's crystal in our DFT code (8 atoms): 26 s on 16 vCPUs (Intel Xeon).", "melt, quench and vibrations of the glass with PET-MAD, 6 runs (99 atoms): 1,885 to 1,964 s each on 4 vCPUs (AMD EPYC).", "r²SCAN relaxation of the glass in our DFT code, 6 runs (99 atoms): 185 to 927 s each on 16 vCPUs (AMD EPYC, Intel Xeon).", "levels of the glass in our DFT code, once with HSE06 and twice with dielectric-dependent PBE0, 6 runs (99 atoms): 221 to 698 s each on 16 vCPUs (AMD EPYC).", "melt and quench of the insulator on the channel with PET-MAD, 10 runs (214 atoms): 634 to 1,375 s each on 16 vCPUs (AMD EPYC, Intel Xeon).", "r²SCAN relaxation of the stack in our DFT code, 10 runs (214 atoms): 192 to 502 s each on 16 vCPUs (AMD EPYC, Intel Xeon)."]}